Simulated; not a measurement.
{"title": "On ZnF₂(110), one Zn atom takes 1 PMe₃", "sort": "ligand addition", "process": "A model of a step in thermal atomic layer etching. Materials and reagents are varied systematically, so this pair needn't be a known or workable etch.", "surface": "ZnF₂(110). The reacting atom is one of the top Zn atoms, chosen for its low coordination. It starts with 5 F as neighbours, of which no F is terminal.", "notation": "Each energy is that of its equation's right side less the left, so it's negative where energy is released. What isn't in square brackets is a gas. PMe₃ is trimethylphosphine.", "series": [{"series": "On fluorides and fluorinated surfaces, a metal atom takes 1 PMe₃", "what_changes": "the surface", "here": "ZnF₂(110)"}, {"series": "On the (110) face of a rutile difluoride, a metal atom takes 1 PMe₃", "what_changes": "the compound", "here": "ZnF₂"}, {"series": "On ZnF₂(110), one Zn atom takes 1 of a neutral base", "what_changes": "the ligand", "here": "PMe₃"}, {"series": "On ZnF₂(110), one Zn atom takes one PMe₃ after another", "what_changes": "their number", "here": 1}], "method": {"slab": "The slab was cut from the crystal, at r²SCAN+rVV10's lattice, as a stoichiometric and nonpolar one whose ending the learned potential PET-MAD chose. Both its sides were relaxed in r²SCAN+rVV10 before its lowest atoms were held. For this record DFT relaxed all but the 40 held atoms of the slab's 144 (Zn₄₈F₉₆), in a periodic cell of 13.24 by 14.13 Å at 62° (1.65 nm²) that is 30 Å high.", "dft": "Plane-wave PAW DFT in our DFT code, with a cutoff of 570 eV (around which the plane waves fade out), the Γ point alone, Gaussian smearing of 0.02 eV and a dipole correction. Each gas is one molecule in a box, at the same cutoff. Structures were converged on r²SCAN+rVV10's own forces, to 0.03 eV/Å unless a doubt says otherwise, by our optimiser, in which a learned potential only chooses the next point. Each energy is then a single point with a search for lower electronic states, magnetic ones included. The values in HSE06-D3(BJ), rev-vdW-DF2, RPBE and ωB97M-V are such single points on r²SCAN+rVV10's structures, and not those methods' own minima or saddles. RPBE has no dispersion term, so can put a state that dispersion binds, as it does a large adsorbed molecule, far too high.", "search": "Each changed surface was searched with the potential PET-MAD-S 1.6, learned from r²SCAN without spin, with D3(BJ) added, in 144 to 624 relaxations from random starts, short hot dynamics, ligands placed anew and hops of anions. Only forms in which every ligand is whole and bonded to the reacting atom, and no other metal atom has moved by over 1.6 Å, were counted. Those counts include a deeper search, from new starts and with more moves of anions, for the surface without its Zn atom and 2 F. The vacancy was also searched without the limit on moves. Molecules' shapes and spins were searched with the learned potential OrbMol-v2. DFT relaxed the lowest one or few of each, and its own lowest is given. A lower form may exist.", "crystal": "The bulk crystal is ZnF₂ in the space group P4_2/mnm, relaxed in r²SCAN+rVV10, with a 5×5×7 mesh of k-points."}, "known_errors": ["This sort of step hasn't been checked against measurements on surfaces.", "A search with twice the effort and another seed led DFT to a form of one of the changed surfaces over 0.1 eV lower in 11 of 46 repeated cases (by up to 1.33 eV). Those repeats were made without any deeper search. On halides, slabs with 1.5 to 2.1 times the atoms changed 12 cases' energies by 0.076 eV on average (2.1% of their mean size), and by at most 0.22. VASP, on the same structures and where it found the same total moments, changed 26 cases' energies by 0.035 eV on average (1.3% of their mean size), and by at most 0.18. A finer k-mesh changed 24 cases' energies by 0.007 eV on average (0.2% of their mean size), and by at most 0.08.", "With two or more ligands on the atom, one search alone can miss a far lower form. ", "Molecules and crystals passed our check of the changes between like cases, against measured or tabulated enthalpies, which include the vibrations that these energies lack. r²SCAN+rVV10's mean errors, with their shares of the enthalpies' mean size, were 0.17 eV (5%) for 19 sublimations of halides, 0.10 eV (9%) for 13 gaseous dimers and adducts, 0.31 eV (33%) for 9 gas reactions that each exchange two to four F for Cl (half of it from InF₃ alone) and 0.33 eV (35%) for 4 reactions that form gaseous acetylacetonates. In the first two groups its values mostly lie above the enthalpies. On r²SCAN+rVV10's structures the four shares were 4, 8, 50 and 52% in HSE06-D3(BJ); 11, 10, 39 and 46% in rev-vdW-DF2; 43, 42, 41 and 53% in RPBE; 4, 5, 35 and 24% in ωB97M-V.", "Energies are electronic ones, extrapolated to no smearing, with no zero-point, thermal or entropy terms and no spin–orbit coupling. They hold for this slab and coverage, and the slab's size wasn't varied for this case.", "These are differences between minima. No barrier was calculated, nor any decomposition of the ligands, and each gas is the one written molecule, though some would condense or form larger ones."], "values": [{"quantity": "energy to take up the last ligand", "definition": "[the starting surface] + PMe₃ → [the surface with 1 PMe₃ on its Zn atom]", "eV": {"r²SCAN+rVV10": -1.99, "HSE06-D3(BJ)": -1.9, "rev-vdW-DF2": -1.77, "RPBE": -0.79, "ωB97M-V": -1.85}, "agreement": "The 4 methods with dispersion agree on the sign, and span 0.22 eV, or 11% of r²SCAN+rVV10's value. RPBE, without dispersion, has the same sign as r²SCAN+rVV10."}, {"quantity": "energy for the atom to leave with its ligands", "definition": "[the surface with 1 PMe₃ on its Zn atom] → [the surface without its Zn atom and 2 F] + ZnF₂(PMe₃)", "eV": {"r²SCAN+rVV10": 4.89, "HSE06-D3(BJ)": 4.42, "rev-vdW-DF2": 3.93, "RPBE": 1.9, "ωB97M-V": 4.71}, "agreement": "The 4 methods with dispersion agree on the sign, and span 0.96 eV, or 20% of r²SCAN+rVV10's value. RPBE, without dispersion, has the same sign as r²SCAN+rVV10."}, {"quantity": "energy for the atom to leave as its plain halide", "definition": "[the starting surface] → [the surface without its Zn atom and 2 F] + ZnF₂", "eV": {"r²SCAN+rVV10": 4.03, "HSE06-D3(BJ)": 3.59, "rev-vdW-DF2": 3.09, "RPBE": 1.83, "ωB97M-V": 3.85}, "agreement": "The 4 methods with dispersion agree on the sign, and span 0.94 eV, or 23% of r²SCAN+rVV10's value. RPBE, without dispersion, has the same sign as r²SCAN+rVV10."}, {"quantity": "energy of the whole removal from this site", "definition": "[the starting surface] + PMe₃ → [the surface without its Zn atom and 2 F] + ZnF₂(PMe₃)", "eV": {"r²SCAN+rVV10": 2.9, "HSE06-D3(BJ)": 2.52, "rev-vdW-DF2": 2.16, "RPBE": 1.11, "ωB97M-V": 2.86}, "agreement": "The 4 methods with dispersion agree on the sign, and span 0.74 eV, or 26% of r²SCAN+rVV10's value. RPBE, without dispersion, has the same sign as r²SCAN+rVV10."}, {"quantity": "energy of the vacancy's healing", "definition": "[the surface without its Zn atom and 2 F] → [the surface without its Zn atom and 2 F, with its other metal atoms free to change sites]", "eV": {"HSE06-D3(BJ)": -0.65, "rev-vdW-DF2": -0.64, "RPBE": -0.57, "ωB97M-V": -0.68}}, {"quantity": "energy of the whole removal from the bulk crystal", "definition": "[one Zn atom's share of the bulk crystal] + PMe₃ → ZnF₂(PMe₃)", "eV": {"r²SCAN+rVV10": 1.72, "HSE06-D3(BJ)": 1.51, "rev-vdW-DF2": 1.23, "RPBE": 0.56, "ωB97M-V": 1.73}, "agreement": "The 4 methods with dispersion agree on the sign, and span 0.50 eV, or 29% of r²SCAN+rVV10's value. RPBE, without dispersion, has the same sign as r²SCAN+rVV10."}], "notes": ["The energies of leaving and removal are to the vacancy at the atom's own site. Adding the energy of healing gives them once its neighbours have moved."], "states": {"about": "All of these are r²SCAN+rVV10's, unless a key names another method. An atom's number is its place in the cell, and a bonded neighbour is any atom within about 1.3 times the sum of the covalent radii. A slab's gap and edges are those of the whole thin slab at its k-points, surface states and underside included, so they aren't the material's own. Where a molecule has no bound empty level, its LUMO is a state of its box. The dipole is the whole cell's, and is positive where its positive end is on top. Numbers differ from state to state. Positions are those of the reacting atom, its ligands and their bonded neighbours, or of the atoms around a vacancy, with the vacuum along +z.", "each": [{"state": "the starting surface", "formula": "Zn₄₈F₉₆", "bonded_neighbours_Å": {"Zn43": "F87 1.96, F100 2.00, F120 2.00, F97 2.00, F123 2.00"}, "bonds_that_tie_it_to_the_surface_Å": {"Zn43": [1.96, 2.0, 2.0, 2.0, 2.0]}, "bader_charges_e": {"Zn43": 1.52}, "gap_eV": {"r²SCAN+rVV10": 3.79, "HSE06-D3(BJ)": 5.55}, "band_edges_from_the_vacuum_eV": {"r²SCAN+rVV10": {"highest_filled": -8.34, "lowest_empty": -4.55}, "HSE06-D3(BJ)": {"highest_filled": -9.63, "lowest_empty": -4.08}}, "dipole_e_Å": -0.05, "positions_Å": "Zn43 9.98 6.24 13.81; F87 9.83 6.24 11.85; F97 11.22 4.68 13.87; F100 11.22 7.80 13.88; F120 8.77 4.68 14.12; F123 8.77 7.80 14.12"}, {"state": "the surface with 1 PMe₃ on its Zn atom", "formula": "Zn₄₈PC₃H₉F₉₆", "bonded_neighbours_Å": {"Zn43": "F87 2.08, F97 2.10, F100 2.10, F120 2.12, F123 2.12, P145 2.36"}, "bonds_that_tie_it_to_the_surface_Å": {"Zn43": [2.08, 2.1, 2.1, 2.12, 2.12]}, "ligands'_bonds_to_metal_atoms_Å": ["PMe₃: P145–Zn43 2.36"], "rise_from_its_starting_place_Å": 0.27, "bader_charges_e": {"Zn43": 1.33, "P145": 1.79, "sum over the ligands": 0.35}, "gap_eV": {"r²SCAN+rVV10": 3.27, "HSE06-D3(BJ)": 4.39}, "band_edges_from_the_vacuum_eV": {"r²SCAN+rVV10": {"highest_filled": -6.87, "lowest_empty": -3.6}, "HSE06-D3(BJ)": {"highest_filled": -7.53, "lowest_empty": -3.14}}, "dipole_e_Å": 0.82, "positions_Å": "Zn43 10.04 6.24 14.08; F87 9.86 6.24 12.00; F97 11.27 4.57 13.73; F100 11.27 7.91 13.73; F120 8.73 4.57 14.03; F123 8.73 7.91 14.04; P145 10.21 6.25 16.43; C146 10.92 7.79 17.07; C147 11.21 4.91 17.13; C148 8.62 6.10 17.28; H149 11.89 7.98 16.62; H150 11.02 7.74 18.15; H151 10.25 8.62 16.82; H152 12.24 4.99 16.78; H153 11.18 4.96 18.22; H154 10.82 3.94 16.81; H155 7.96 6.92 16.99; H156 8.12 5.17 16.99; H157 8.77 6.11 18.36"}, {"state": "PMe₃", "formula": "PC₃H₉", "bader_charges_e": {"P1": 1.6}}, {"state": "the surface without its Zn atom and 2 F", "formula": "Zn₄₇F₉₄", "other_starts_relaxed_by_dft_lie_higher_by_eV": [0.1, 0.11], "bonded_neighbours_Å": {"F86": "Zn15 1.92, Zn17 1.93", "F96": "Zn42 1.90, Zn22 1.92", "F99": "Zn24 1.90, Zn43 1.91", "F119": "Zn42 1.91, Zn36 1.92", "Zn43": "F128 1.88, F99 1.91, F90 1.99, F124 2.08, F102 2.10", "Zn36": "F131 1.91, F119 1.92, F121 1.96, F118 2.06, F120 2.14", "Zn38": "F128 1.93, F132 1.93, F131 1.95, F123 2.15, F122 2.17, F121 2.22", "Zn22": "F127 1.92, F96 1.92, F97 1.97, F94 2.00, F95 2.18"}, "gap_eV": {"r²SCAN+rVV10": 3.79, "HSE06-D3(BJ)": 5.56}, "dipole_e_Å": 0.13, "positions_Å": "Zn22 13.20 4.50 13.74; Zn36 6.74 4.86 13.82; Zn38 6.72 7.88 14.09; Zn43 10.00 9.27 13.84; F86 9.79 6.23 11.87; F96 11.29 4.52 13.95; F99 11.41 7.98 13.91; F119 8.34 4.06 14.52"}, {"state": "ZnF₂(PMe₃)", "formula": "ZnPC₃H₉F₂", "bonded_neighbours_Å": {"Zn1": "F2 1.77, F3 1.82, P4 2.34"}, "bader_charges_e": {"Zn1": 1.21, "F2": -0.74, "F3": -0.76, "P4": 1.77}, "homo_lumo_gap_eV": {"r²SCAN+rVV10": 5.36, "HSE06-D3(BJ)": 6.36}, "positions_Å": "Zn1 7.03 10.48 8.74; F2 6.41 11.60 7.52; F3 6.83 10.23 10.53; P4 8.50 8.66 8.56; C5 7.66 7.22 9.26; C6 9.29 8.06 7.04; C7 9.87 8.97 9.72; H8 6.86 6.89 8.59; H9 8.35 6.40 9.43; H10 7.21 7.52 10.21; H11 9.89 8.86 6.60; H12 8.52 7.78 6.32; H13 9.93 7.20 7.24; H14 10.47 8.06 9.86; H15 10.50 9.77 9.34; H16 9.43 9.28 10.67"}, {"state": "ZnF₂", "formula": "ZnF₂", "bonded_neighbours_Å": {"Zn1": "F3 1.71, F2 1.71"}, "bader_charges_e": {"Zn1": 1.36, "F3": -0.68}}, {"state": "the surface without its Zn atom and 2 F, with its other metal atoms free to change sites", "formula": "Zn₄₇F₉₄", "other_starts_relaxed_by_dft_lie_higher_by_eV": [0.11], "bonded_neighbours_Å": {"Zn38": "F122 1.93, F86 1.97, F96 2.01, F120 2.03, F131 2.03", "F86": "Zn38 1.97, Zn15 2.03, Zn17 2.03", "F96": "Zn42 1.98, Zn38 2.01, Zn22 2.12", "F120": "Zn24 2.03, Zn43 2.03, Zn38 2.03", "Zn43": "F122 1.93, F90 1.97, F101 2.01, F120 2.03, F123 2.03", "Zn42": "F82 1.96, F96 1.98, F115 2.00, F93 2.01, F131 2.02", "Zn24": "F128 1.94, F127 1.94, F120 2.03, F98 2.03, F99 2.14, F97 2.14", "Zn36": "F119 1.88, F130 1.91, F117 2.01, F118 2.07, F131 2.07"}, "gap_eV": {"r²SCAN+rVV10": 3.79, "HSE06-D3(BJ)": 5.55}, "dipole_e_Å": 0.3}]}, "run_times": ["r²SCAN+rVV10 relaxation in our DFT code, with the learned potential PET-MAD choosing the steps, 7 runs (141 to 157 atoms): 34 to 402 s each on 16 vCPUs (AMD EPYC, Intel Xeon).", "r²SCAN+rVV10 single point in our DFT code, with a search for lower electronic states, 7 runs (141 to 157 atoms): 64 to 685 s each on 16 vCPUs (AMD EPYC, Intel Xeon).", "search for low forms with the learned potential PET-MAD and D3(BJ), 4 runs (141 to 157 atoms): 1,475 to 4,785 s each on 16 vCPUs (AMD EPYC, Intel Xeon).", "search for low forms with the learned potential PET-MAD and D3(BJ), 2 runs (141 to 144 atoms): 1,988 to 2,667 s each on 32 vCPUs (AMD EPYC, Intel Xeon).", "rev-vdW-DF2 single point in our DFT code, with a search for lower electronic states, 4 runs (141 to 157 atoms): 45 to 110 s each on 16 vCPUs (AMD EPYC).", "RPBE single point in our DFT code, with a search for lower electronic states, 4 runs (141 to 157 atoms): 33 to 208 s each on 16 vCPUs (AMD EPYC, Intel Xeon).", "HSE06-D3(BJ) single point in our DFT code, with a search for lower electronic states, 2 runs (141 to 144 atoms): 16 to 18 s each on one H200.", "ωB97M-V single point in our DFT code, with a search for lower electronic states, 2 runs (141 to 144 atoms): 42 to 44 s each on one H200.", "HSE06-D3(BJ) single point in our DFT code, with a search for lower electronic states, 2 runs (141 to 157 atoms): 18 to 21 s each on one H100.", "ωB97M-V single point in our DFT code, with a search for lower electronic states, 2 runs (141 to 157 atoms): 42 to 59 s each on one H100.", "search for a molecule's low forms with the learned potential OrbMol-v2, 3 runs (3 to 16 atoms): 10 to 34 s each on 8 vCPUs (AMD EPYC).", "r²SCAN+rVV10 relaxation of a molecule in our DFT code, with the learned potential OrbMol-v2 choosing the steps, 3 runs (3 to 16 atoms): 16 to 58 s each on 16 vCPUs (AMD EPYC).", "r²SCAN+rVV10 single point of a molecule in our DFT code, with a search for lower electronic states, 3 runs (3 to 16 atoms): 30 to 88 s each on 8 vCPUs (AMD EPYC).", "rev-vdW-DF2 single point of a molecule in our DFT code, with a search for lower electronic states, 3 runs (3 to 16 atoms): 16 to 59 s each on 8 vCPUs (AMD EPYC).", "RPBE single point of a molecule in our DFT code, with a search for lower electronic states, 3 runs (3 to 16 atoms): 10 to 34 s each on 8 vCPUs (AMD EPYC).", "HSE06-D3(BJ) single point of a molecule in our DFT code, with a search for lower electronic states, 2 runs (3 to 13 atoms): 22 to 32 s each on 8 vCPUs (AMD EPYC).", "ωB97M-V single point of a molecule in our DFT code, with a search for lower electronic states, 2 runs (3 to 13 atoms): 60 to 83 s each on 8 vCPUs (AMD EPYC).", "HSE06-D3(BJ) single point of a molecule in our DFT code, with a search for lower electronic states (16 atoms): 20 s on one H200.", "ωB97M-V single point of a molecule in our DFT code, with a search for lower electronic states (16 atoms): 24 s on one H200.", "r²SCAN+rVV10 single point of the bulk crystal in our DFT code, with a search for lower electronic states (6 atoms): 3 s on 16 vCPUs (AMD EPYC).", "rev-vdW-DF2 single point of the bulk crystal in our DFT code, with a search for lower electronic states (6 atoms): 4 s on 16 vCPUs (AMD EPYC).", "RPBE single point of the bulk crystal in our DFT code, with a search for lower electronic states (6 atoms): 3 s on 16 vCPUs (AMD EPYC).", "HSE06-D3(BJ) single point of the bulk crystal in our DFT code, with a search for lower electronic states (6 atoms): 47 s on 16 vCPUs (AMD EPYC).", "ωB97M-V single point of the bulk crystal in our DFT code, with a search for lower electronic states (6 atoms): 15 s on one H200."]}